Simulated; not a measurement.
{"formula": "CsRbRhF6", "space_group": "P3m1", "property": "effective masses", "method": {"name": "r²SCAN without spin–orbit coupling or phonons, as the bare bands' conductivity masses, averaged over each edge's carriers at 300 K", "program": "The DFT code and BoltzTraP2 26.3.1"}, "notes": ["A carrier's mass is the harmonic mean over directions.", "The distance to the next band is the least at one k-point, among the states within 0.1 eV of the edge.", "The moments are held in their order, which a real crystal may have lost at 300 K. Another order, even of nearly the same energy, can halve or double a heavy mass.", "Values are capped at 50 mₑ. A heavier mass is only rough, and the interpolation's noise can make it far too light.", "The remaining notes are on the crystal's structure and ground state.", "r²SCAN can choose the wrong magnetic order, or give one to a crystal that really has none."], "caution": "Some of these results are doubtful; see the notes after them.", "values": {"electron_mass_mₑ": "over 50", "electron_masses_by_direction_mₑ": {"in the ab plane": "over 50", "along c": "over 50"}, "electron_density_of_states_mass_mₑ": 19, "effective_density_of_conduction_states_at_300_K_per_cm3": 2.1e+21, "distance_to_the_next_conduction_band_of_its_spin_eV": 2.21, "hole_mass_mₑ": 32, "hole_masses_by_direction_mₑ": {"in the ab plane": 21, "along c": "over 50"}, "hole_density_of_states_mass_mₑ": 23, "effective_density_of_valence_states_at_300_K_per_cm3": 2.9e+21, "distance_to_the_next_valence_band_of_its_spin_eV": 0.0}, "structure": {"cell": {"a": 6.077, "c": 4.911}, "sites": [["Cs", "1a", 0, 0, 0], ["Rb", "1b", "1/3", "2/3", 0.4211], ["Rh", "1c", "2/3", "1/3", 0.703], ["F", "3d", 0.5138, 0.4862, 0.9189], ["F", "3d", 0.8177, 0.1823, 0.4834]], "relaxed_in": "r²SCAN", "starting_structure": "a calculated one from the Alexandria database"}, "ground_state": {"method": "r²SCAN", "program": "dft", "energy_above_hull_meV_per_atom": 7, "magnetic_order": "antiferromagnetic"}, "notes_on_the_results": {"notes": ["Electrons: 52 mₑ in the ab plane and 12000 along c, with a harmonic mean of 78. Their density-of-states mass, with all bands and valleys, is 18.9 mₑ. At the edge's own wavevector, the next band of its spin lies 2.43 eV higher. Among the states within 0.1 eV of the edge, that vertical distance falls to about 2.21 eV.", "Holes: 21.4 mₑ in the ab plane and 3000 along c, with a harmonic mean of 31.9. Their density-of-states mass, with all bands and valleys, is 23.5 mₑ. At the edge's own wavevector, the next band of its spin lies 0.12 eV lower. Among the states within 0.1 eV of the edge, that vertical distance falls to zero.", "The gap of these bands, 0.52 eV, is well under HSE06's, 2.36, so their edges may be other states than the real ones, or have other shapes.", "The magnetic cell is twice as large as the crystal's primitive cell. That folds the bands, so the next band can be the same one, brought from another wavevector.", "A check of the slopes at some points suggests that the interpolation makes the holes about 9% too light.", "The remaining notes are on the crystal's structure and ground state.", "Without a U, the gap in r²SCAN of a compound with moments on an open d shell can be several times too narrow.", "The ground state leaves out spin–orbit coupling, which is strong on Rh, and can change or remove the moments, and with them the order and any gap."], "on_the_method": {"known_error": "We have no test on magnets or on bands as narrow as its electrons' and holes', whose masses depend strongly on the functional, and whose real carriers often hop as small polarons."}}, "run_times": {"this_property": ["r²SCAN single point with band energies, 5 runs (18 atoms, 144 k-points, spin-polarised): from 9 s (bands at 1 k-point) to 3.9 min (bands at 320 k-points) on 16 vCPUs (Intel Xeon), summing to 6.5 min.", "BoltzTraP2, band interpolation and Boltzmann transport (18 atoms, 10 bands, 31 irreducible k-points): 6 s on 4 vCPUs (AMD EPYC).", "Together these used 1.7 vCPU-hours."]}}